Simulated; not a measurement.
{"material": "amorphous SiO₂/largely crystalline HfO₂ with an oxide layer of 75% Sn and 25% C", "family": "dipole layers between amorphous silica and largely crystalline hafnia", "design": {"dopant": "C", "codopant": "Sn", "share": 75}, "added_cations_1e14_per_cm2": {"C": 1.81, "Sn": 5.44}, "method": "Learned potentials made this structure. NEP89 quenched the two films, and PET-MAD relaxed them, and then, with every mass set to 25 u, melted the middle of the stack at 5000 K, held it at 3200 K for 4.5 ps, cooled it to 1400 K in 9 ps and then to 100 K, and relaxed it. r²SCAN at 500 eV (PAW, Γ point, dipole correction) then relaxed it for up to 12 steps, towards 0.12 eV/Å. Atoms tagged 0 stayed where the potentials put them, and those tagged 2 moved as one body. The undoped stacks' and crystalline oxides' values were calculated beforehand in the DFT code, with the same PAW files. A threshold shift is the vacuum step of a blank, which is the same stack with a layer of HfO₂, less this stack's. In trials with C alone, no chain of bonds joined the silica to the hafnia in 12 of 16 cells. The shift of such a cell is that of two separate faces with the oxide between them, and not of a bonded gate stack. About half of the carbon was free CO₂.", "check_against_measurements": "This method missed its check: for six elements, differences between mean shifts were 0.32 V off, where 0.25 was allowed and predicting no change gives 0.44. That supports a large change's direction, and not its size. The other quantities are unchecked. No measured shift was compared for C. No measured shift was compared for Sn.", "limits": "There is no silicon channel, gate metal or fixed charge, and the layer was put at the interface by hand. The potentials have no explicit long-range electrostatics. PET-MAD's energies favour large dipoles more than r²SCAN's do, so it probably exaggerates differences between layers. The slab's free faces can set its gap. The melt's height is fixed by an assumed volume for each oxide, which the added thickness mostly repeats.", "note": "This is one small glass. Its step scatters from glass to glass by 0.6 to 1.2 V, depending on the layer, so only the mean of many is a prediction. A state's shares are as the DFT code divides it among the atoms, and another division would give other shares.", "zero_of_the_shifts": "The blank only adds HfO₂ to HfO₂, which should shift nothing, yet its vacuum step lies 0.26 ± 0.05 V from that of the stack with no layer, for an unknown cause. So the zero of these shifts is unsure by about that much, and those from the blank were mostly more negative than the measured ones. This layer's mean shift is negative from the blank and positive from the stack with no layer, so the calculation doesn't show which way it moves a threshold.", "threshold_shift_of_all_cells_V": {"mean": -0.036, "standard_error": 0.083, "cells": 109, "mean_from_the_stack_with_no_layer": 0.243}, "r2SCAN": {"vacuum_step_hafnia_less_silica_eV": -1.677, "slab_gap_eV": 3.266, "highest_filled_state_shares": {"O": 0.96, "Si": 0.0, "Hf": 0.01, "Sn": 0.03, "C": 0.0}, "lowest_empty_state_shares": {"O": 0.56, "Si": 0.01, "Hf": 0.09, "Sn": 0.33, "C": 0.01}, "threshold_shift_V": -0.25, "largest_force_left_eV_per_angstrom": 1.742, "dopants": {"C": {"effective_coordination_number": 2.92, "oxygen_bond_angstrom": 1.277, "share_of_its_oxygens_on_Si": 0.17, "share_of_its_oxygens_on_Hf": 0.5}, "Sn": {"effective_coordination_number": 5.32, "oxygen_bond_angstrom": 2.053, "share_of_its_oxygens_on_Si": 0.19, "share_of_its_oxygens_on_Hf": 0.69}}, "Si_O_Si_bridges": 45, "oxygens_on_one_Si": 6, "O_O_bonds": 0}, "structure_from_the_learned_potentials": {"cell_angstrom": [10.5, 10.5, 30.0], "elements": "O O O O Si O O Si Si Si O O Si O O O O Si Si O O O O O Si Si O Si O O O O O Si Si Si O Si Si Si Si O O O O O O Si O O O O O O O O O O Si Si Si O O Si O O Si O O O Si O O O O O Hf O O Hf O O O O Hf O O O O O O O Hf O Hf O Hf O O Hf O O Hf Hf Hf Hf O Hf Hf O O Hf O O Hf O O O O O O Hf Hf O Hf O O O O O Hf Hf Hf O O Hf O Hf O O Hf O O O O Sn Sn O O O O O O O O O O C O C Sn O O Sn O Sn Sn O", "tags": "101101000001100010010001011001010111111110001101100101011110111010010001211112222122122111112211122211121112211212122121211121121212222212211222111111111111111111111111", "positions_angstrom": [[1.523, 6.336, 11.038], [8.428, 9.501, 7.617], [1.38, 2.712, 9.62], [1.232, 5.624, 13.584], [6.46, 1.243, 6.14], [7.006, 9.213, 14.753], [7.334, 5.438, 5.858], [0.918, 10.482, 6.655], [5.293, 10.36, 8.385], [8.407, 6.592, 6.316], [3.147, 2.494, 6.224], [9.624, 4.442, 12.565], [7.188, 7.629, 11.321], [2.041, 4.934, 6.194], [6.105, 4.55, 8.107], [6.341, 0.931, 7.733], [4.745, 10.321, 9.961], [0.314, 2.493, 8.467], [7.405, 8.448, 8.312], [2.089, 9.513, 10.117], [0.814, 1.424, 7.377], [8.409, 8.034, 5.485], [5.873, 8.886, 7.924], [4.533, 5.177, 10.32], [0.693, 5.272, 7.061], [2.435, 9.563, 13.506], [6.278, 2.314, 12.433], [3.574, 0.929, 6.269], [9.287, 2.164, 8.86], [5.513, 2.792, 9.891], [3.861, 0.274, 7.744], [3.53, 9.716, 12.285], [2.281, 0.068, 5.757], [0.634, 9.298, 9.435], [1.958, 6.686, 12.566], [0.586, 4.155, 13.247], [5.7, 5.026, 12.731], [0.527, 6.38, 9.782], [9.254, 1.219, 10.218], [8.849, 4.935, 11.23], [3.319, 10.342, 10.818], [7.872, 6.982, 7.808], [10.147, 10.115, 5.706], [5.003, 0.852, 5.471], [1.439, 0.349, 13.748], [10.448, 7.887, 9.785], [0.218, 3.897, 7.726], [6.763, 2.544, 10.942], [2.685, 1.299, 11.153], [9.927, 5.966, 6.29], [1.153, 6.205, 8.289], [5.635, 7.261, 11.292], [7.592, 0.254, 5.48], [1.604, 8.185, 13.077], [3.555, 4.084, 8.234], [7.689, 1.214, 10.592], [3.538, 6.42, 12.551], [8.14, 6.356, 11.478], [1.375, 2.235, 11.163], [6.264, 4.364, 6.476], [4.839, 5.912, 11.748], [9.961, 10.32, 9.855], [9.899, 5.24, 10.025], [4.898, 4.13, 9.148], [10.303, 1.754, 11.375], [6.743, 2.852, 6.026], [3.355, 4.049, 6.609], [1.598, 3.455, 12.175], [0.94, 9.397, 7.859], [4.732, 4.597, 5.92], [8.635, 9.6, 6.008], [7.508, 8.467, 9.957], [4.528, 9.523, 22.714], [3.441, 5.889, 18.743], [8.988, 2.476, 18.801], [0.477, 2.404, 17.144], [2.099, 2.538, 20.291], [7.296, 0.777, 24.474], [1.999, 9.522, 22.508], [0.756, 2.524, 24.096], [7.296, 7.78, 24.485], [6.147, 1.058, 20.118], [7.296, 4.272, 24.48], [4.853, 4.278, 24.522], [1.63, 9.415, 20.286], [4.853, 7.772, 24.525], [4.532, 2.526, 22.709], [8.739, 4.634, 16.558], [8.118, 10.162, 18.581], [3.968, 7.631, 16.841], [0.903, 0.949, 19.855], [0.655, 5.677, 17.509], [6.001, 2.524, 24.103], [9.775, 9.523, 22.717], [10.324, 7.511, 18.08], [3.158, 4.244, 20.956], [7.542, 2.562, 20.244], [4.854, 0.776, 24.525], [7.248, 6.032, 22.525], [6.0, 9.523, 24.106], [0.748, 7.302, 19.945], [3.097, 7.74, 20.888], [4.706, 4.074, 17.991], [0.751, 6.024, 24.099], [7.605, 6.229, 16.65], [10.065, 0.72, 18.112], [6.646, 7.944, 17.611], [3.413, 7.774, 22.994], [5.996, 6.025, 24.106], [5.102, 2.644, 16.522], [5.882, 5.454, 17.142], [8.66, 7.776, 23.007], [3.218, 0.627, 20.869], [7.246, 9.525, 22.521], [2.198, 5.971, 20.373], [4.53, 6.026, 22.706], [10.109, 4.278, 24.527], [9.118, 0.364, 16.359], [2.05, 7.777, 24.472], [1.442, 7.899, 16.825], [9.776, 6.028, 22.713], [7.617, 6.066, 20.325], [7.702, 9.537, 16.696], [0.906, 4.066, 19.612], [3.416, 4.275, 22.991], [8.525, 0.786, 20.959], [2.949, 9.398, 18.83], [2.003, 2.526, 22.508], [3.589, 2.382, 18.915], [2.05, 4.271, 24.465], [7.328, 9.75, 20.375], [3.418, 0.774, 22.991], [8.664, 4.276, 23.006], [10.11, 0.776, 24.525], [9.779, 2.528, 22.713], [0.755, 9.522, 24.098], [8.27, 7.901, 20.849], [8.667, 0.775, 23.003], [2.05, 0.772, 24.462], [0.094, 9.362, 18.863], [4.965, 7.639, 18.645], [2.0, 6.03, 22.512], [10.107, 7.772, 24.529], [7.252, 2.53, 22.519], [7.426, 8.475, 12.74], [10.078, 4.012, 17.927], [2.522, 6.202, 16.834], [5.458, 9.181, 19.849], [8.683, 6.201, 18.598], [8.957, 7.987, 16.608], [3.309, 9.325, 14.817], [4.399, 2.749, 14.412], [6.244, 3.673, 19.26], [0.46, 3.193, 14.521], [7.363, 7.025, 14.51], [4.79, 10.281, 17.356], [7.773, 3.83, 10.782], [7.251, 8.195, 14.033], [3.264, 4.49, 16.488], [4.209, 2.404, 15.61], [6.319, 3.596, 13.988], [8.427, 4.307, 20.925], [1.278, 0.103, 16.755], [1.189, 1.566, 15.372], [3.164, 1.745, 15.948], [4.46, 0.483, 19.218], [2.957, 9.448, 16.731], [5.794, 6.369, 19.895]]}, "structure_after_r2SCAN": {"cell_angstrom": [10.5, 10.5, 30.0], "elements": "O O O O Si O O Si Si Si O O Si O O O O Si Si O O O O O Si Si O Si O O O O O Si Si Si O Si Si Si Si O O O O O O Si O O O O O O O O O O Si Si Si O O Si O O Si O O O Si O O O O O Hf O O Hf O O O O Hf O O O O O O O Hf O Hf O Hf O O Hf O O Hf Hf Hf Hf O Hf Hf O O Hf O O Hf O O O O O O Hf Hf O Hf O O O O O Hf Hf Hf O O Hf O Hf O O Hf O O O O Sn Sn O O O O O O O O O O C O C Sn O O Sn O Sn Sn O", "tags": "101101000001100010010001011001010111111110001101100101011110111010010001211112222122122111112211122211121112211212122121211121121212222212211222111111111111111111111111", "positions_angstrom": [[1.605, 6.22, 11.008], [8.428, 9.501, 7.617], [1.437, 2.675, 9.573], [1.42, 5.524, 13.638], [6.46, 1.243, 6.14], [7.152, 9.34, 14.564], [7.334, 5.438, 5.858], [0.918, 10.482, 6.655], [5.293, 10.36, 8.385], [8.407, 6.592, 6.316], [3.147, 2.494, 6.224], [9.72, 4.55, 12.578], [7.264, 7.683, 11.225], [2.041, 4.934, 6.194], [6.105, 4.55, 8.107], [6.341, 0.931, 7.733], [4.796, 10.376, 9.948], [0.314, 2.493, 8.467], [7.405, 8.448, 8.312], [2.047, 9.706, 10.051], [0.814, 1.424, 7.377], [8.409, 8.034, 5.485], [5.873, 8.886, 7.924], [4.554, 5.198, 10.335], [0.693, 5.272, 7.061], [2.479, 9.414, 13.27], [6.531, 2.694, 12.732], [3.574, 0.929, 6.269], [9.287, 2.164, 8.86], [5.546, 2.889, 10.071], [3.861, 0.274, 7.744], [3.556, 9.582, 12.072], [2.281, 0.068, 5.757], [0.6, 9.365, 9.427], [2.021, 6.582, 12.517], [0.66, 4.103, 13.21], [5.88, 5.326, 12.797], [0.573, 6.396, 9.779], [9.254, 1.267, 10.258], [8.92, 5.036, 11.254], [3.345, 10.411, 10.724], [7.872, 6.982, 7.808], [10.147, 10.115, 5.706], [5.003, 0.852, 5.471], [1.433, 0.138, 13.495], [10.549, 7.916, 9.871], [0.218, 3.897, 7.726], [6.825, 2.729, 11.126], [2.807, 1.37, 11.191], [9.927, 5.966, 6.29], [1.153, 6.205, 8.289], [5.71, 7.311, 11.163], [7.592, 0.254, 5.48], [1.586, 8.066, 12.971], [3.555, 4.084, 8.234], [7.732, 1.38, 10.804], [3.621, 6.449, 12.543], [8.258, 6.48, 11.529], [1.455, 2.252, 11.12], [6.264, 4.364, 6.476], [4.909, 6.008, 11.686], [9.879, 10.326, 9.875], [9.926, 5.282, 10.015], [4.898, 4.13, 9.148], [10.388, 1.775, 11.356], [6.743, 2.852, 6.026], [3.355, 4.049, 6.609], [1.66, 3.523, 12.072], [0.94, 9.397, 7.859], [4.732, 4.597, 5.92], [8.635, 9.6, 6.008], [7.594, 8.538, 9.915], [5.028, 9.344, 22.118], [3.87, 5.589, 18.081], [9.426, 2.374, 18.326], [0.965, 2.253, 16.922], [2.58, 2.409, 19.726], [7.796, 0.597, 23.878], [2.499, 9.342, 21.912], [1.256, 2.344, 23.5], [7.796, 7.6, 23.889], [6.581, 0.858, 19.706], [7.796, 4.093, 23.884], [5.353, 4.098, 23.926], [2.061, 9.181, 19.805], [5.353, 7.592, 23.929], [5.032, 2.346, 22.113], [9.35, 4.63, 15.997], [8.505, 10.112, 18.034], [4.397, 7.528, 16.392], [1.368, 0.754, 19.45], [1.244, 5.496, 17.11], [6.501, 2.344, 23.506], [10.275, 9.343, 22.121], [10.805, 7.328, 17.646], [3.71, 4.053, 20.346], [7.965, 2.363, 19.695], [5.354, 0.596, 23.929], [7.748, 5.852, 21.929], [6.5, 9.344, 23.51], [1.257, 7.148, 19.497], [3.703, 7.453, 20.253], [5.197, 3.925, 17.408], [1.251, 5.844, 23.502], [8.081, 6.104, 16.07], [10.494, 0.581, 17.903], [7.098, 7.674, 17.138], [3.913, 7.594, 22.398], [6.496, 5.845, 23.51], [5.213, 2.39, 15.605], [6.5, 4.806, 15.899], [9.16, 7.596, 22.411], [3.716, 0.54, 20.279], [7.746, 9.346, 21.925], [2.66, 5.718, 19.782], [5.03, 5.846, 22.11], [10.609, 4.098, 23.931], [9.665, 0.33, 15.842], [2.55, 7.597, 23.876], [1.853, 7.748, 16.373], [10.276, 5.848, 22.117], [8.014, 5.88, 19.729], [8.29, 9.403, 16.216], [1.354, 3.942, 19.197], [3.916, 4.095, 22.394], [9.038, 0.613, 20.329], [3.407, 9.164, 18.387], [2.503, 2.347, 21.912], [4.067, 2.324, 18.262], [2.55, 4.091, 23.869], [7.789, 9.556, 19.843], [3.918, 0.594, 22.395], [9.164, 4.096, 22.409], [10.61, 0.596, 23.929], [10.279, 2.348, 22.117], [1.255, 9.342, 23.502], [8.685, 7.707, 20.222], [9.167, 0.595, 22.406], [2.55, 0.592, 23.866], [0.392, 9.148, 18.546], [5.313, 7.492, 18.168], [2.5, 5.851, 21.916], [10.607, 7.592, 23.933], [7.752, 2.35, 21.923], [7.439, 8.686, 12.534], [10.499, 3.921, 17.456], [2.96, 6.099, 16.205], [5.95, 8.988, 19.326], [9.223, 5.931, 18.11], [9.469, 7.823, 16.158], [3.5, 9.198, 14.471], [3.975, 2.645, 13.809], [6.736, 3.281, 18.409], [0.52, 3.006, 14.359], [7.614, 7.172, 14.201], [5.16, 10.205, 16.875], [7.801, 3.995, 10.793], [7.394, 8.356, 13.79], [4.022, 4.599, 15.562], [4.066, 2.104, 14.966], [5.635, 3.864, 14.117], [8.792, 4.143, 20.317], [1.565, -0.116, 16.568], [1.035, 1.233, 15.098], [3.188, 1.413, 15.468], [4.948, 0.371, 18.708], [3.308, 9.38, 16.359], [6.251, 5.853, 18.895]]}, "run_times": ["melt and quench of 2 cells with the learned potential PET-MAD, 64 runs (168 atoms): 2,251 to 5,944 s each on 4 vCPUs (AMD EPYC, Intel Xeon).", "r²SCAN relaxation, 119 runs (168 atoms): 182 to 920 s each on 16 vCPUs (AMD EPYC, Intel Xeon).", "HSE06 single point, 4 runs (168 atoms): 528 to 928 s each on 16 vCPUs (AMD EPYC, Intel Xeon)."]}